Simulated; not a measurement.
{"title": "H₂O replacing H on (*Si)(*SiH)₂SiH, with a second H₂O as the proton's relay, on Si(110), with one H on each top Si atom", "sort": "exchange of an end group", "process": "chemical etching, by neutral molecules or atoms in a vacuum, with no ions, light or solvent", "equation": "(*Si)(*SiH)₂SiH + H₂O(g) + H₂O(g) → (*Si)(*SiH)₂Si(OH) + H₂(g) + H₂O(g)", "notation": "A star marks an atom that is bound to the rest of the solid, a dot a dangling bond, and (g) one molecule or atom in the gas.", "surface": "Si(110), with one H on each top Si atom.", "molecules": ["H₂O, water"], "series": [{"series": "A molecule breaks one of a surface atom's bonds (the proton's relay: H₂O; the surface: Si(110), with one H on each top Si atom; the site: 1; the bond: to H; the atom's end groups: H; the atom's bonds to the solid: 3)", "what_changes": "the etchant", "here": "H₂O"}, {"series": "A molecule breaks one of a surface atom's bonds (the etchant: H₂O; the surface: Si(110), with one H on each top Si atom; the site: 1; the bond: to H; the atom's end groups: H; the atom's bonds to the solid: 3)", "what_changes": "the proton's relay", "here": "H₂O"}, {"series": "A molecule breaks one of a surface atom's bonds (the etchant: H₂O; the proton's relay: H₂O; the atom's end groups: H; the atom's bonds to the solid: 3; the kind of bond: an end group's)", "what_changes": "the surface and its site", "here": "Si(110), with one H on each top Si atom; site 1; (*Si)(*SiH)₂SiH; bond to H"}], "method": {"slab": "The slab was cut from the bulk crystal, with 5 atomic layers and an H-capped back. The lowest layer and its H are held. For this record DFT relaxed all but the 24 held atoms of the slab's 84 (Si₆₀H₂₄), in a periodic cell of 11.53 by 10.87 Å at 90° (1.25 nm²) that is 27.5 Å high. The cell's sides and the held atoms' places were set beforehand, with our DFT code, another plane-wave PAW code.", "dft": "Plane-wave PAW DFT in VASP 6.6.1, with a cutoff of 500 eV, a 2×2 mesh of k-points shifted from Γ by 0.5 and 0.5 of a step, Gaussian smearing of 0.01 eV and a dipole correction. Each gas is one molecule in a box, at the same cutoff. The PAW datasets are VASP's H_GW, O_GW_new and Si, whose projectors are applied in real space on slabs. Structures were converged on r²SCAN+rVV10's own forces, to 0.03 eV/Å unless a doubt says otherwise, by our optimiser, in which a learned potential only chooses the next point. Each energy is then a single point from a fresh start, with its total moment held at a whole number. Where a closed shell on a slab had orbitals that polarise easily, or a narrow gap, a start with opposed moments was tried too, and a triplet if that won, if the gap was narrow or, in r²SCAN+rVV10, if one atom had filled and empty levels close together. A molecule with a small gap was tried at other total moments. Other methods began from r²SCAN+rVV10's moments, and on a slab kept an open shell's total. The lowest state is given, and that search can miss a lower one. The values in HSE06-D3(BJ), rev-vdW-DF2 and RPBE are such single points on r²SCAN+rVV10's structures, and not those methods' own minima or saddles. RPBE has no dispersion term, so can put a state that dispersion binds, as it does a large adsorbed molecule, far too high. Short launches in RPBE start each run, seed its spins, and print the charges of r²SCAN+rVV10's orbitals, which they then hold still. Their energies and forces, of which VASP can warn, aren't used. HSE06's exact exchange is on VASP's coarser grid (PRECFOCK = Fast), which by an estimate puts about 1% of such cases off by 0.02 to 0.05 eV, or over 10% of a small value.", "search": "Paths were searched with the potential PET-MAD (PET-MAD-S 1.6, learned from r²SCAN without spin), with D3(BJ) added. From 1 choice of reacting atoms it relaxed 179 poses with the bonds half made, tried to climb from 26 of them to saddles, and drove the bonds from 16 other starts, and found 42 paths, repeats included. 6 of the lowest paths were then tried in DFT. The record gives one that runs downhill from the gas if there is one, and otherwise the lowest, preferring those without side reactions. Each saddle has a negative curvature in DFT, and was followed down on both sides. A lower path, or another reaction altogether, may exist. Any barrier between the gas and the path's start wasn't searched for in DFT. Beside those counts, a second search from 40 new starts, with another learned potential, offered DFT two further paths. The lowest product was also sought by a second search, from new starts.", "clusters": "A value “on a cluster” is the slab's in HSE06-D3(BJ), plus the named method's less HSE06-D3(BJ)'s on H14O2Si4, which is cut from each structure around the reacting atoms, with H on its 7 cut bonds. A gas is its own cluster. Those runs are PySCF's, all-electron and scalar-relativistic (X2C), with density fitting and no counterpoise correction. The functionals are in x2c-TZVPPall with added diffuse functions, and the VV10 and rVV10 terms are evaluated on densities that were converged without them. CCSD(T) is on restricted Hartree–Fock orbitals in x2c-TZVPPall, with a frozen core, and without the empty natural orbitals that MP2 and HSE06 hardly fill. MP2 adds those orbitals and the step to x2c-QZVPPall with diffuse functions, without extrapolating. Whatever the cluster leaves out, such as most of a molecule's binding by dispersion, stays the hybrid's. As a test of the cut, the change from r²SCAN+rVV10 to HSE06-D3(BJ) in the barrier differs by 0.00 eV between cluster and slab, or 0% of that value. In six steps of deposition, ωB97M-V's values on a cluster lay a mean 0.07 eV (6%) from its values on the whole slab in our DFT code, mostly binding more, and 0.19 eV (25%) for one adsorption.", "zero_point_terms": "They are harmonic, from the vibrations of 13 atoms at and around the reacting bonds, with all the others held. DFT's are from central differences of 0.03 Å, which soften the turning of an X–H, so that a free H₂'s or HF's reads up to about 200i cm⁻¹. "}, "known_errors": ["Where 17 saddles from the same search were set against experiments, mostly for small molecules on silicon and metals, r²SCAN+rVV10's energy from the gas was off by 0.38 eV on average (70% of their mean size), and too low in 16. Against seven measured activation energies of eliminations from silanes, halodisilanes and germanes in the gas, r²SCAN+rVV10 with zero-point terms was off by 0.18 eV on average (8%), and missed our mark on the changes between like reactions (0.28 eV off, or about 100% of their mean size). On those molecules ωB97M-V (7%) and CCSD(T) (5%) met our marks. The highest step of one atom's removal didn't predict the measured activation energies of eight whole etches of Si and SiO₂, and missed our mark. Three of those, all by halogens or their atoms, had a stage for which no path to a stable product was found, and the other five were off by 0.8 eV on average (about 80%). These checks, and any counts of repeated searches, are from calculations in our DFT code, another code. The quickest 26 of 28 steps that were searched afresh in both codes had the same sort of outcome, though in one a search found only a part of the path. Their r²SCAN+rVV10 barriers and other energies differed by a mean 0.018 eV (under 2%), and by at most 0.05 eV but for two reaction energies (0.13 and 0.28 eV), whose searches probably found different products. The other 2 weren't compared.", "In a random 44 steps with a whole barrier, a harder search from another seed moved that by a mean 0.04 eV (3%), and lowered no highest saddle by over 0.05 eV, but in two it found only a barrier 0.3 or 0.5 eV (5 or 48%) higher. Of eight with a partial or stray path, it lowered one by 1.05 eV (75% of those barriers' mean). Of 11 with no barrier, it gave a saddle in one. ", "Energies are electronic ones, extrapolated to no smearing, with no zero-point, thermal or entropy terms and no spin–orbit coupling. They hold for this slab and coverage, and the slab's size wasn't varied for this case."], "reacting_bonds": {"mechanism_searched": "The reacting Si atom gains OH, and the H atom from which it parts gains H. The proton goes by way of a second H₂O, which takes it and gives up one of its own.", "site_and_mechanism": "by a relay", "bonds_to_form": ["Si49–O85", "O88–H86", "H73–H89"], "bonds_to_break": ["O85–H86", "O88–H89", "Si49–H73"]}, "outcome": "One saddle was found on the path.", "values": [{"quantity": "barrier", "definition": "The energy of the saddle less that of the path's start.", "eV": {"r²SCAN+rVV10": 1.31, "CCSD(T) on a cluster": 1.77, "HSE06-D3(BJ)": 1.45, "rev-vdW-DF2": 1.31, "RPBE": 1.77, "ωB97M-V on a cluster": 1.65}, "agreement": "The slab's 3 methods with dispersion span 0.14 eV, or 11% of r²SCAN+rVV10's value.", "zero_point_term_to_add_eV": {"r²SCAN+rVV10": -0.07}}, {"quantity": "saddle's energy from the gas", "definition": "The energy of the saddle less that of the reactants apart. It's negative where the saddle lies below the gas's level.", "eV": {"r²SCAN+rVV10": 0.78, "CCSD(T) on a cluster": 1.31, "HSE06-D3(BJ)": 0.96, "rev-vdW-DF2": 0.82, "RPBE": 1.67, "ωB97M-V on a cluster": 1.16}, "agreement": "The slab's 3 methods with dispersion agree on the sign, and span 0.18 eV, or 23% of r²SCAN+rVV10's value. RPBE, without dispersion, has the same sign as r²SCAN+rVV10.", "zero_point_term_to_add_eV": {"r²SCAN+rVV10": 0.05}}, {"quantity": "reverse barrier", "definition": "The energy of the saddle less that of the path's end.", "eV": {"r²SCAN+rVV10": 1.71, "CCSD(T) on a cluster": 2.13, "HSE06-D3(BJ)": 1.75, "rev-vdW-DF2": 1.73, "RPBE": 2.08, "ωB97M-V on a cluster": 2.01}, "agreement": "The slab's 3 methods with dispersion span 0.04 eV, or 2% of r²SCAN+rVV10's value.", "zero_point_term_to_add_eV": {"r²SCAN+rVV10": 0.1}}, {"quantity": "adsorption energy", "definition": "The energy of the path's start less that of the reactants apart. It's negative where the gas binds, before it reacts. Only places near the reacting sites were searched.", "eV": {"r²SCAN+rVV10": -0.53, "CCSD(T) on a cluster": -0.46, "HSE06-D3(BJ)": -0.49, "rev-vdW-DF2": -0.49, "RPBE": -0.09, "ωB97M-V on a cluster": -0.49}, "agreement": "The slab's 3 methods with dispersion agree on the sign, and span 0.04 eV, or 8% of r²SCAN+rVV10's value. RPBE, without dispersion, has the same sign as r²SCAN+rVV10.", "zero_point_term_to_add_eV": {"r²SCAN+rVV10": 0.12}}, {"quantity": "reaction energy", "definition": "The energy of the products apart less that of the reactants apart. It's negative where the step releases energy. The surface after was relaxed from this path's end, and may not be in its lowest form.", "eV": {"r²SCAN+rVV10": -0.62, "CCSD(T) on a cluster": -0.54, "HSE06-D3(BJ)": -0.48, "rev-vdW-DF2": -0.61, "RPBE": -0.37, "ωB97M-V on a cluster": -0.55}, "agreement": "The slab's 3 methods with dispersion agree on the sign, and span 0.14 eV, or 23% of r²SCAN+rVV10's value. RPBE, without dispersion, has the same sign as r²SCAN+rVV10.", "zero_point_term_to_add_eV": {"r²SCAN+rVV10": -0.14}}, {"quantity": "reaction energy before anything leaves", "definition": "The energy of the path's end less that of the reactants apart.", "eV": {"r²SCAN+rVV10": -0.93, "CCSD(T) on a cluster": -0.83, "HSE06-D3(BJ)": -0.79, "rev-vdW-DF2": -0.91, "RPBE": -0.41, "ωB97M-V on a cluster": -0.85}, "agreement": "The slab's 3 methods with dispersion agree on the sign, and span 0.14 eV, or 15% of r²SCAN+rVV10's value. RPBE, without dispersion, has the same sign as r²SCAN+rVV10.", "zero_point_term_to_add_eV": {"r²SCAN+rVV10": -0.05}}, {"quantity": "desorption energy of what leaves", "definition": "The energy of the products apart less that of the path's end. It includes the surface's relaxation afterwards, and no barrier to it was searched for.", "eV": {"r²SCAN+rVV10": 0.31, "CCSD(T) on a cluster": 0.29, "HSE06-D3(BJ)": 0.31, "rev-vdW-DF2": 0.3, "RPBE": 0.04, "ωB97M-V on a cluster": 0.3}, "agreement": "The slab's 3 methods with dispersion agree on the sign, and span 0.01 eV, or 3% of r²SCAN+rVV10's value. RPBE, without dispersion, has the same sign as r²SCAN+rVV10.", "zero_point_term_to_add_eV": {"r²SCAN+rVV10": -0.09}}], "rate_constants": {"about": "log₁₀ of rates in s⁻¹ over one saddle at one site, by harmonic transition-state theory. Each takes its method's energies, and r²SCAN+rVV10's quantum vibrations of the atoms that the zero-point terms cover, with those under 50 cm⁻¹ raised to that. The spread is that of the methods with dispersion. It isn't the whole error, since tunnelling, other paths, anharmonic motion and the other atoms' entropy are left out. None is given where a barrier is too low for the theory, or from a molecule that the method binds by under 3kT. They haven't been checked against measurements, and aren't rates of growth or etching.", "tables": [{"of": "From the path's start over the saddle. The molecule can desorb instead, so this doesn't rank gases by how readily they react.", "rates": [{"celsius": 25, "log10_per_second": {"r²SCAN+rVV10": -10.8, "CCSD(T) on a cluster": -18.4, "HSE06-D3(BJ)": -13.1, "rev-vdW-DF2": -10.8, "RPBE": null, "ωB97M-V on a cluster": -16.5}, "spread_in_decades": 7.6}, {"celsius": 250, "log10_per_second": {"r²SCAN+rVV10": -2.4, "CCSD(T) on a cluster": -6.8, "HSE06-D3(BJ)": -3.7, "rev-vdW-DF2": -2.4, "RPBE": null, "ωB97M-V on a cluster": -5.7}, "spread_in_decades": 4.4}, {"celsius": 600, "log10_per_second": {"r²SCAN+rVV10": 1.9, "CCSD(T) on a cluster": -0.7, "HSE06-D3(BJ)": 1.2, "rev-vdW-DF2": 2.0, "RPBE": null, "ωB97M-V on a cluster": 0.0}, "spread_in_decades": 2.7}]}, {"of": "Backwards from the path's end over the saddle. The molecule can desorb instead, so this doesn't rank gases by how readily they react.", "rates": [{"celsius": 25, "log10_per_second": {"r²SCAN+rVV10": -21.1, "CCSD(T) on a cluster": -28.3, "HSE06-D3(BJ)": -21.7, "rev-vdW-DF2": -21.4, "RPBE": null, "ωB97M-V on a cluster": -26.2}, "spread_in_decades": 7.2}, {"celsius": 250, "log10_per_second": {"r²SCAN+rVV10": -9.0, "CCSD(T) on a cluster": -13.1, "HSE06-D3(BJ)": -9.3, "rev-vdW-DF2": -9.2, "RPBE": null, "ωB97M-V on a cluster": -11.9}, "spread_in_decades": 4.1}]}]}, "notes": ["A separate search over sites and conformers found no product of this equation alone that lies more than 0.05 eV below this path's."], "states": {"about": "All of these are r²SCAN+rVV10's, unless a key names another method. An atom's number is its place in the cell, and a bonded neighbour is any atom within about 1.3 times the sum of the covalent radii, which at a saddle can be a mere contact. Energies count from the surface before the step, with any arriving gas far away. An imaginary wavenumber is from DFT's curvature along a direction that the optimiser's model gave, so its size is roughly a lower limit. Stiff vibrations are the harmonic ones above 1300 cm⁻¹, of the atoms around the reacting bonds alone. A slab's gap and edges are those of the whole thin slab at its k-points, surface states and underside included, so they aren't the material's own. Those points omit Γ, so they can overstate even the slab's gap, and serve only to compare states. Where a molecule has no bound empty level, its LUMO is a state of its box. The dipole is the whole cell's, and is positive where its positive end is on top. Bader's charges are left out where their basins were doubtful, and on a slab with covalent bonds between like atoms, where their signs can mislead. Hirshfeld's are on another scale, and are usually several times smaller. ", "in_order": [{"state": "the surface before the step", "is": "a minimum", "lengths_Å": {"Si49–H73": 1.49}, "stiff_vibrations_per_cm": [2145, 2146, 2150], "bonded_neighbours_Å": {"Si49": "H73 1.49, Si56 2.34, Si58 2.34, Si46 2.35", "H73": "Si49 1.49"}, "hirshfeld_charges_e": {"Si49": 0.07, "H73": -0.07}, "gap_eV": {"r²SCAN+rVV10": 2.07, "HSE06-D3(BJ)": 2.51}, "band_edges_from_the_vacuum_eV": {"r²SCAN+rVV10": {"highest_filled": -5.31, "lowest_empty": -3.23}, "HSE06-D3(BJ)": {"highest_filled": -5.54, "lowest_empty": -3.03}}, "dipole_e_Å": 0.0}, {"state": "the first arriving gas", "is": "a molecule of H₂O", "lengths_Å": {"O85–H86": 0.96}, "stiff_vibrations_per_cm": [1629, 3778, 3882], "bonded_neighbours_Å": {"O85": "H86 0.96, H87 0.96", "H86": "O85 0.96"}, "hirshfeld_charges_e": {"O85": -0.31, "H86": 0.15}, "homo_lumo_gap_eV": {"r²SCAN+rVV10": 7.19, "HSE06-D3(BJ)": 7.95}}, {"state": "the second arriving gas", "is": "a molecule of H₂O", "lengths_Å": {"O88–H89": 0.96}, "stiff_vibrations_per_cm": [1629, 3778, 3882], "bonded_neighbours_Å": {"O88": "H89 0.96, H90 0.96", "H89": "O88 0.96"}, "hirshfeld_charges_e": {"O88": -0.31, "H89": 0.15}, "homo_lumo_gap_eV": {"r²SCAN+rVV10": 7.19, "HSE06-D3(BJ)": 7.95}}, {"state": "the path's start", "is": "a minimum", "energy_eV": -0.53, "lengths_Å": {"Si49–O85": 3.44, "O88–H86": 1.89, "H73–H89": 2.5, "O85–H86": 0.97, "O88–H89": 0.96, "Si49–H73": 1.49}, "bonded_neighbours_Å": {"Si49": "H73 1.49, Si56 2.34, Si58 2.34, Si46 2.35", "H73": "Si49 1.49", "O85": "H87 0.96, H86 0.97", "H86": "O85 0.97", "O88": "H89 0.96, H90 0.97", "H89": "O88 0.96"}, "hirshfeld_charges_e": {"Si49": 0.07, "H73": -0.07, "O85": -0.3, "H86": 0.1, "O88": -0.25, "H89": 0.16}, "gap_eV": {"r²SCAN+rVV10": 2.07, "HSE06-D3(BJ)": 2.51}, "dipole_e_Å": 0.02}, {"state": "the saddle", "is": "a saddle", "energy_eV": 0.78, "lengths_Å": {"Si49–O85": 1.79, "O88–H86": 1.1, "H73–H89": 1.14, "O85–H86": 1.34, "O88–H89": 1.13, "Si49–H73": 1.68}, "angles_deg": {"H86–O85–Si49": 118, "H73–Si49–O85": 80, "O85–H86–O88": 151, "H89–O88–H86": 86, "O88–H89–H73": 156, "Si49–H73–H89": 127}, "imaginary_wavenumber_per_cm": 932, "bonded_neighbours_Å": {"Si49": "H73 1.68, O85 1.79, Si56 2.37, Si46 2.38, Si58 2.42", "H73": "Si49 1.68", "O85": "H87 0.97, Si49 1.79", "H86": "O88 1.10", "O88": "H90 0.97, H86 1.10, H89 1.13", "H89": "O88 1.13"}, "hirshfeld_charges_e": {"Si49": 0.14, "H73": -0.1, "O85": -0.22, "H86": 0.12, "O88": -0.15, "H89": 0.09}, "gap_eV": {"r²SCAN+rVV10": 2.0, "HSE06-D3(BJ)": 2.43}, "dipole_e_Å": 0.31}, {"state": "the path's end", "is": "a minimum", "energy_eV": -0.93, "lengths_Å": {"Si49–O85": 1.68, "O88–H86": 0.97, "H73–H89": 0.75, "O85–H86": 1.95, "O88–H89": 3.53, "Si49–H73": 3.99}, "stiff_vibrations_per_cm": [1642, 2157, 2173, 3656, 3713, 3842, 4347], "bonded_neighbours_Å": {"Si49": "O85 1.68, Si56 2.35, Si58 2.35, Si46 2.35", "H73": "H89 0.75", "O85": "H87 0.97, Si49 1.68", "H86": "O88 0.97", "O88": "H90 0.96, H86 0.97", "H89": "H73 0.75"}, "hirshfeld_charges_e": {"Si49": 0.17, "H73": -0.01, "O85": -0.26, "H86": 0.1, "O88": -0.31, "H89": -0.01}, "gap_eV": {"r²SCAN+rVV10": 2.07, "HSE06-D3(BJ)": 2.5}, "dipole_e_Å": -0.06}, {"state": "the surface after the step", "is": "a minimum", "lengths_Å": {"Si49–O85": 1.66}, "stiff_vibrations_per_cm": [2144, 2148, 3743], "bonded_neighbours_Å": {"Si49": "O85 1.66, Si56 2.34, Si58 2.35, Si46 2.36", "O85": "H87 0.96, Si49 1.66"}, "hirshfeld_charges_e": {"Si49": 0.17, "O85": -0.29}, "gap_eV": {"r²SCAN+rVV10": 2.07, "HSE06-D3(BJ)": 2.5}, "band_edges_from_the_vacuum_eV": {"r²SCAN+rVV10": {"highest_filled": -5.38, "lowest_empty": -3.31}, "HSE06-D3(BJ)": {"highest_filled": -5.61, "lowest_empty": -3.11}}, "dipole_e_Å": -0.06}, {"state": "the first leaving gas", "is": "a molecule of H₂", "lengths_Å": {"H73–H89": 0.74}, "stiff_vibrations_per_cm": [4376], "bonded_neighbours_Å": {"H73": "H89 0.74", "H89": "H73 0.74"}, "hirshfeld_charges_e": {"H73": 0.0, "H89": 0.0}, "homo_lumo_gap_eV": {"r²SCAN+rVV10": 10.86, "HSE06-D3(BJ)": 11.46}}, {"state": "the second leaving gas", "is": "a molecule of H₂O", "lengths_Å": {"O88–H86": 0.96}, "stiff_vibrations_per_cm": [1632, 3778, 3881], "bonded_neighbours_Å": {"H86": "O88 0.96", "O88": "H86 0.96, H90 0.96"}, "hirshfeld_charges_e": {"H86": 0.15, "O88": -0.31}, "homo_lumo_gap_eV": {"r²SCAN+rVV10": 7.2, "HSE06-D3(BJ)": 7.96}}]}, "structures": {"about": "Positions in Å of the reacting groups and the atoms that hold them, with the vacuum along +z. The minima and saddles are r²SCAN+rVV10's. The slab is periodic in its plane, so two bonded atoms may be printed a cell apart.", "the path's start": "Si46 5.76 2.73 12.95; Si49 5.76 4.08 14.87; Si56 3.84 5.43 14.87; Si58 7.68 5.42 14.91; H73 5.70 3.16 16.03; O85 7.30 4.11 17.94; H86 6.86 3.26 18.13; H87 7.67 4.39 18.78; O88 6.06 1.56 18.23; H89 5.15 1.59 17.90; H90 6.53 1.08 17.53", "the saddle": "Si46 5.76 2.73 13.04; Si49 5.74 3.98 15.07; Si56 3.89 5.45 14.89; Si58 7.63 5.46 14.79; H73 4.58 2.92 15.66; O85 6.57 3.42 16.55; H86 5.89 2.63 17.39; H87 7.52 3.60 16.61; O88 4.96 2.14 17.70; H89 4.55 2.44 16.70; H90 5.06 1.17 17.64", "the path's end": "Si46 5.76 2.73 12.95; Si49 5.78 4.09 14.88; Si56 3.85 5.42 14.89; Si58 7.69 5.45 14.87; H73 3.85 2.90 18.16; O85 5.74 3.12 16.25; H86 5.92 4.41 17.71; H87 6.37 2.39 16.27; O88 6.07 5.25 18.16; H89 3.45 2.99 18.78; H90 5.36 5.31 18.81"}, "run_times": ["search for the step's paths with the learned potential PET-MAD and D3(BJ) (90 atoms): 2,224 s on 16 vCPUs (AMD EPYC).", "starts for a second search with the learned potential PET-MAD and D3(BJ) (90 atoms): 235 s on 8 vCPUs (Intel Xeon).", "searches for saddles and their ends with a learned potential, and not DFT (90 atoms): 40 s on one shared H100.", "single points on a second search's paths with the learned potential PET-MAD and D3(BJ) (90 atoms): 47 s on 4 vCPUs (AMD EPYC).", "search for the lowest product with the learned potential PET-MAD and D3(BJ), 2 runs (87 to 90 atoms): 210 to 231 s each on 16 vCPUs (AMD EPYC).", "first guesses at the step's saddles with the learned potential PET-MAD and D3(BJ) (87 atoms): 218 s on 16 vCPUs (AMD EPYC).", "relaxations with a learned potential, and not DFT (85 atoms): 18 s on one shared H100.", "checks of the proposed structures with the learned potential PET-MAD and D3(BJ) (87 atoms): 29 s on 8 vCPUs (AMD EPYC).", "single points of a molecule or a capped cluster in HSE06-D3(BJ), ωB97M-V, r²SCAN+rVV10, in a triple-zeta basis, in PySCF, 8 runs (2 to 20 atoms): 5 to 136 s each on 8 vCPUs (AMD EPYC).", "CCSD(T) of a molecule or a capped cluster in a triple-zeta basis, with MP2 in a quadruple-zeta one, in PySCF, 8 runs (2 to 20 atoms): 6 to 352 s each on 8 vCPUs (AMD EPYC)."]}